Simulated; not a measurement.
{"formula": "Sr2YbTaO6", "space_group": "P2_1/c", "property": "Bader charges", "method": {"name": "r²SCAN, with Bader's analysis of the density", "program": "our DFT code", "known_error": "In our tests on over 100 crystals, our DFT code's and VASP's mean charges of an element differed by 0.01 e in the median, and by about 0.3 e at most, in perchlorates, where our DFT code's match a calculation with all the electrons."}, "notes": ["A Bader charge is not an oxidation state: in a salt it's usually smaller, and in an alloy it also counts how the atoms share the space.", "Our own script averages the atoms' charges, and gives any maximum of the density on a bond between two like atoms of a non-metal or metalloid to those atoms.", "The values leave out spin–orbit coupling.", "The remaining notes are on the crystal's structure and ground state.", "r²SCAN binds trivalent Yb too weakly, by about 0.6 eV for each Yb atom beyond its usual error, and divalent YbCl₂ by 0.4, in our tests against measurement. It also puts Yb's filled 4f levels too high, which narrows the gap of a compound of divalent Yb or closes it.", "Beside the open 4f shell of trivalent Ce, Eu or Yb, the gap in r²SCAN usually opens at the 4f levels, and was 4 to 8 times too narrow in our tests on five oxides.", "With spin–orbit coupling a gap in r²SCAN is usually too narrow, so it needn't be nearer the real one than the gap without.", "r²SCAN can choose the wrong magnetic order, or give one to a crystal that really has none."], "caution": "The crystal's structure or ground state is in some doubt; see the notes after the results.", "values": {"mean_charges_e": {"Sr": 1.62, "Yb": 2.14, "Ta": 3.0, "O": -1.4}, "mean_basin_volumes_Å3": {"Sr": 16.4, "Yb": 11.8, "Ta": 8.9, "O": 14.1}}, "structure": {"cell": {"a": 5.789, "b": 5.831, "c": 10.049, "beta": 125.38}, "sites": [["Sr", "4e", 0.2427, 0.0326, 0.7499], ["Yb", "2a", 0, 0, 0], ["Ta", "2d", 0.5, 0, 0.5], ["O", "4e", 0.1897, 0.2025, 0.4618], ["O", "4e", 0.258, 0.7266, 0.4575], ["O", "4e", 0.3393, 0.0215, 0.2633]], "relaxed_in": "r²SCAN", "starting_structure": "a calculated one from the Materials Project"}, "ground_state": {"method": "r²SCAN", "program": "our DFT code", "energy_above_hull_meV_per_atom": 0, "magnetic_order": "antiferromagnetic", "kind_of_order_is_decided_in_this_method": false}, "notes_on_the_results": {"notes": ["The remaining notes are on the crystal's structure and ground state.", "Learned potentials relaxed some other structures of this formula and put them higher, and DFT didn't calculate them, so one may still be lower.", "The magnetic order is undecided, since the states that were compared may fill their orbitals differently.", "The ground state's band edges weren't searched for again with spin–orbit coupling, so its gap with that may be too wide."]}, "run_times": {"this_property": ["Our DFT code, r²SCAN single point with Bader charges (40 atoms, 80 k-points, spin-polarised): 16 min on 16 vCPUs (AMD EPYC)."]}}